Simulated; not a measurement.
{"formula": "LiCuRhF6", "space_group": "C2/c", "property": "band gap", "method": {"name": "HSE06, without phonons or spin–orbit coupling", "program": "dft", "known_error": "In our tests on 44 magnetic insulators of 3d metals, HSE06 missed the measured gap, mostly an edge of absorption, by 0.7 eV on average, and was usually too wide."}, "notes": ["HSE06's band edges were sought on its k-mesh, at points where the ground state's bands lie at or near their edges, and where its own levels pointed to a narrower gap. So a place that symmetry doesn't fix is usually taken from those bands, and is only rough.", "Excitations within a partly filled d shell can absorb light far below this gap.", "Coordinates of k are in the reciprocal axes of the conventional cell.", "The remaining notes are on the crystal's structure and ground state.", "r²SCAN can choose the wrong magnetic order, or give one to a crystal that really has none."], "caution": "The crystal's structure or ground state is in some doubt; see the notes after the results.", "structure": {"cell": {"a": 4.903, "b": 8.861, "c": 8.943, "beta": 91.47}, "sites": [["Li", "4e", 0, 0.3242, 0.25], ["Cu", "4a", 0, 0, 0], ["Rh", "4e", 0, 0.6556, 0.25], ["F", "8f", 0.1705, 0.1581, 0.3744], ["F", "8f", 0.176, 0.4919, 0.3731], ["F", "8f", 0.1768, 0.1838, 0.8672]], "relaxed_in": "r²SCAN", "starting_structure": "a calculated one from the Alexandria database"}, "values": {"band_gap_eV": 3.44, "gap_type": "indirect", "valence_top_at": "Γ", "conduction_bottom_at": "zone-boundary point k = (0, 1, 0.5)", "least_direct_gap_eV": 3.47, "least_direct_gap_at": "near k = (0, 0.17, 0.22)", "sizes_of_the_largest_moments_within_atomic_spheres_μB": {"Cu": 0.84}}, "ground_state": {"method": "r²SCAN", "program": "dft", "energy_above_hull_meV_per_atom": 12, "band_gap_eV": 0.78, "magnetic_order": "antiferromagnetic", "kind_of_order_is_decided_in_this_method": false}, "notes_on_the_results": {"notes": ["The remaining notes are on the crystal's structure and ground state.", "The crystal's relaxation began in space group P-31c with 18 atoms in the primitive cell, and didn't keep that symmetry.", "The magnetic order is undecided, since the lowest states are too close to rank with confidence.", "The gap depends on the order: in r²SCAN and on the same k-points, another state, with a net moment of 1.0 μB per formula unit, has a gap that is 0.20 eV narrower."]}, "run_times": {"this_property": ["HSE06 single point with band energies (18 atoms, 45 k-points, bands at 8 k-points, spin-polarised): 31 s on 16 vCPUs (AMD EPYC)."]}}